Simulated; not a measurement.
{"material": "amorphous Si₆₀La₂₁B₁₉ oxide", "nominal_atomic_percent": {"B": 6.79, "La": 7.5, "O": 64.29, "Si": 21.43}, "how_its_cells_were_made": "The learned potential PET-MAD-S 1.6 cooled 6 melts of about 98 atoms (starting temperature 3900 to 4400 K) at 110 to 120 K/ps, with its pressure corrected to DFT's, to 45% of their starting temperature, and then to 300 K in a few ps. VASP, in r²SCAN+rVV10 without spin, then relaxed each glass's atoms and volume at 0 K. Springs kept the hot anions from pairing. So fast a quench leaves more disorder than a real glass has, and the composition may really crystallise or unmix.", "caution": "Some of these results are doubtful; see the notes after them.", "cell": "Number 1 of 6. One cell's values scatter about the glass's.", "atoms_in_the_cell": {"B": 7, "La": 7, "O": 63, "Si": 21}, "structure": {"method": "A learned potential's quench, last relaxed in r²SCAN+rVV10 by our DFT code.", "cubic_cell_side_angstrom": 11.057, "positions_angstrom": {"B": [[4.87, 1.94, 8.05], [0.3, 0.3, 0.81], [7.71, 8.03, 2.79], [5.46, 4.41, 0.78], [3.56, 10.97, 9.89], [8.02, 9.71, 4.7], [8.21, 4.68, 8.26]], "La": [[0.61, 7.11, 4.11], [2.72, 2.69, 0.52], [0.7, 1.58, 8.38], [0.03, 0.23, 4.22], [5.62, 2.23, 2.86], [9.15, 1.97, 0.47], [6.45, 9.33, 10.83]], "O": [[1.95, 4.54, 5.09], [3.9, 6.73, 2.64], [4.06, 4.62, 6.77], [8.05, 6.71, 2.53], [3.74, 1.96, 7.28], [7.28, 0.94, 10.43], [8.86, 4.14, 7.19], [4.12, 4.24, 3.73], [10.22, 1.87, 6.74], [4.48, 5.79, 9.07], [7.88, 2.05, 2.62], [9.94, 0.53, 9.44], [8.54, 4.31, 9.57], [10.8, 7.5, 6.13], [10.25, 0.31, 1.6], [1.0, 10.16, 0.63], [10.27, 2.3, 3.7], [8.78, 4.57, 1.1], [8.49, 6.71, 10.72], [8.05, 2.42, 5.29], [0.65, 1.48, 0.19], [5.28, 3.0, 0.82], [8.48, 4.35, 3.68], [2.04, 5.92, 10.12], [6.83, 10.26, 5.25], [5.33, 3.15, 8.56], [5.66, 7.33, 6.83], [8.3, 7.77, 7.13], [2.28, 10.59, 3.43], [4.05, 9.34, 1.8], [1.97, 3.22, 2.65], [10.16, 9.54, 7.74], [3.78, 0.94, 1.62], [4.01, 7.47, 0.09], [1.68, 0.67, 6.3], [6.4, 4.98, 10.91], [3.27, 2.13, 4.73], [0.39, 3.81, 9.31], [7.8, 2.0, 7.91], [4.31, 10.98, 5.91], [4.25, 9.96, 10.07], [1.66, 5.52, 7.5], [7.73, 10.49, 8.4], [10.8, 7.81, 0.35], [10.96, 8.92, 2.85], [2.89, 3.79, 9.02], [4.7, 8.68, 4.76], [7.12, 8.76, 1.82], [9.16, 10.35, 4.87], [2.85, 0.95, 9.69], [5.59, 6.21, 4.49], [5.54, 0.82, 8.36], [9.04, 9.18, 10.12], [6.55, 7.92, 9.18], [7.93, 8.48, 4.06], [5.01, 10.95, 3.49], [1.87, 7.85, 1.7], [7.22, 5.6, 8.08], [10.52, 5.78, 2.81], [5.88, 4.9, 2.13], [3.23, 6.78, 5.66], [4.04, 4.9, 0.46], [10.26, 7.2, 8.81]], "Si": [[3.47, 7.87, 1.57], [8.99, 5.41, 2.57], [9.26, 10.25, 8.89], [3.65, 6.05, 10.45], [4.29, 4.35, 8.35], [6.94, 7.19, 7.83], [2.71, 5.36, 6.29], [3.19, 1.08, 6.01], [9.9, 7.95, 7.36], [8.79, 2.56, 6.75], [4.9, 5.58, 3.19], [2.68, 3.49, 4.02], [5.28, 10.18, 4.91], [3.6, 10.72, 2.58], [7.98, 5.19, 10.84], [7.11, 0.88, 8.82], [0.54, 8.78, 1.39], [4.84, 7.25, 5.48], [1.55, 4.83, 8.99], [8.76, 2.75, 3.84], [9.7, 7.68, 10.26]]}}, "density": {"method": "The volume that VASP's r²SCAN+rVV10 gave after the learned potential's quench.", "known_error": "It was 4% from the measured density (root mean square) in 45 oxide glasses and dense films.", "g_per_cm3": 3.25}, "thermal_conductivity": {"method": "Calculated by the harmonic theory of Allen and Feldman, in r²SCAN+rVV10 without spin, by our plane-wave PAW DFT code. That relaxed the cell's atoms again at its volume, to 0.003 eV/Å, and found its force constants by perturbation theory, at 500 eV and Γ. They were interpolated to 4×4×4 wavevectors, with the long-ranged forces of the Born charges. A mode's diffusivity sums its couplings to the others by the heat flux, and we gave that sum's delta function a Gaussian's standard deviation of 1.5 meV, which is four spacings of the lower half of the modes. The modes have Bose–Einstein statistics, and the structure is frozen at every temperature. Anharmonicity, the long free paths of sound waves, any electrons' heat and a film's interfaces are left out.", "known_error": "It usually reads low, and it failed its check on films. For about 55 bulk oxide glasses at room temperature, it gave a median 0.8 of the measured value, and 0.65 to 1.1 for eight in ten. About a quarter of those were measured as diffusivities, which we multiplied by our own heat capacities. For 19 oxide and nitride films the median was 0.8 too, but that range was 0.5 to 1.6, and it predicted the changes between one laboratory's films no better than assuming none. In–Zn and In–Ga–Zn oxides read 0.45 to 0.75, and no oxide of Hf or Zr could be checked. Other temperatures are nearly unchecked, and the cold values can be much lower still, as Si₃N₄'s was at 100 K.", "at_300_k_w_per_m_k": 0.629, "along_x_y_and_z_at_300_k_w_per_m_k": [0.478, 0.71, 0.701], "by_temperature_w_per_m_k": {"100 K": 0.339, "150 K": 0.449, "200 K": 0.527, "250 K": 0.585, "300 K": 0.629, "400 K": 0.692, "500 K": 0.733, "600 K": 0.759}}, "dielectric_response": {"method": "Perturbation theory in r²SCAN+rVV10 by our DFT code, on a shifted 2×2×2 mesh, with the ions' part from the harmonic modes at Γ. One soft mode can dominate that part in a cell.", "known_error": "These weren't themselves checked against measurements. In 356 oxide cells both constants were a median 2% above those of a method in VASP, whose static constant erred by about 25% against measured oxides. That one was 1.6 to 1.8 times too high for five of nine films with much La or Zr, and only 0.4 to 0.6 of the four highest measured constants, those of Nb₂O₅, SrTa₂O₆, LaLuO₃ and a bismuth borate.", "electronic_dielectric_constant": 2.64, "static_dielectric_constant": 7.35, "mean_born_charges_e": {"B": 2.22, "La": 3.84, "O": -1.77, "Si": 3.28}}, "notes_on_the_results": {"caution": ["In this cell, as last relaxed in r²SCAN+rVV10 by our DFT code, boron has only two neighbours within 2 Å at 1 of 7 sites. The learned potential's fast quench often leaves such atoms, which a real glass needn't have. In r²SCAN+rVV10, cells with them typically have a harmonic mode at 1,800 to 2,100 cm⁻¹, which cells without them lack."]}, "run_times": ["r²SCAN+rVV10 relaxation, perturbation theory with a field and Allen–Feldman sums in our DFT code (98 atoms): 495 s on 16 vCPUs (AMD EPYC)."]}